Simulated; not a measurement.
{"formula": "Sc2MnFeGe2C", "space_group": "Cm", "property": "plasma frequency and Fermi velocity", "method": {"name": "r²SCAN", "program": "The DFT code and BoltzTraP2 26.3.1", "known_error": "In our tests on 28 metals, its plasma frequencies missed the measured ones by 13% in the median and were mostly too high, most of all in the magnets Fe and FeSn, at 1.7 and 2.6 times the measured."}, "notes": ["BoltzTraP2 interpolated the bands from 280 irreducible k-points. The sums over the Fermi surface are at 300 K, without spin–orbit coupling. The plasma frequency is Drude's, unscreened. All electrons are taken to have one mean free path λ, which isn't calculated. Correlations that make electrons heavier are left out.", "These are the figures of the magnetic order that is given, and can change much with that order.", "The remaining notes are on the crystal's structure and ground state.", "r²SCAN puts the magnetic metals Cr, Fe and Co too low in energy beside many of their compounds, so one that has been made can seem unstable, most of all where that element is among its competing phases.", "r²SCAN can give a metal moments that are too large, or that the real one lacks, and can choose the wrong order."], "values": {"plasma_frequency_eV": 2.02, "rms_fermi_velocity_1e5_m_per_s": 2.47, "resistivity_times_mean_free_path_1e-16_ohm_m2": 31.1, "lowest_plasma_frequency_eV": 1.53, "highest_plasma_frequency_eV": 2.57, "resistivity_times_mean_free_path_along_best_axis_1e-16_ohm_m2": 19.9, "resistivity_times_mean_free_path_along_worst_axis_1e-16_ohm_m2": 48.0}, "structure": {"cell": {"a": 10.537, "b": 3.595, "c": 6.738, "beta": 125.16}, "sites": [["Sc", "2a", 0, 0, 0], ["Sc", "2a", 0.1215, 0, 0.5491], ["Mn", "2a", 0.3608, 0, 0.1975], ["Fe", "2a", 0.7589, 0, 0.3527], ["Ge", "2a", 0.4142, 0, 0.6114], ["Ge", "2a", 0.7043, 0, 0.9345], ["C", "2a", 0.5604, 0, 0.2748]], "relaxed_in": "r²SCAN", "starting_structure": "a calculated one from the Open Quantum Materials Database"}, "ground_state": {"method": "r²SCAN", "program": "dft", "energy_above_hull_meV_per_atom": 25, "magnetic_order": "antiferromagnetic"}, "notes_on_the_results": {"notes": ["The plasma frequency is 2.57 eV along b, 1.81 at 20° from the normal to the ab plane and 1.53 along [10−1], with a root mean square of 2.02. On their own k-mesh, these sums have 0.38 states per eV and atom at the Fermi level.", "The resistivity times λ is 19.9 × 10⁻¹⁶ Ω m² along b, 39.3 at 11° from the normal to the ab plane and 48.0 at 11° from a, with a harmonic mean of 31.1."]}, "run_times": {"this_property": ["r²SCAN single point with band energies, 3 runs (14 atoms, 576 k-points, spin-polarised): from 74 s (bands at 105 k-points) to 2.5 min (bands at 320 k-points) on 16 vCPUs (AMD EPYC), summing to 5.2 min.", "BoltzTraP2, band interpolation and Boltzmann transport, 2 runs (14 atoms, 14 bands): 6 s (105 irreducible k-points) and 6 s (280 irreducible k-points) on 4 vCPUs (AMD EPYC).", "Together these used 85 vCPU-minutes."]}}